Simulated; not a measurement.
{"material": "Ni in Cu", "family": "solutes and stacking faults in copper", "design": {"metal": "Cu", "solute": "Ni"}, "subject": "A solute's effect on the intrinsic stacking fault of an fcc metal", "method": "The DFT code: r²SCAN with PAW at 420 eV and Gaussian smearing of 0.2 eV, extrapolated to none. Periodic stacks of six close-packed layers of four atoms, with and without an intrinsic fault, have their atoms relaxed in a fixed cell, on a mesh of 15×15×5 k-points, or 17×17×6 in Cu. A solute's volume comes from the stress in a cube of 108 atoms, which the learned potential PET-OMat relaxes first. It has 6×6×6 k-points, or 3×3×3 where a solute off centre leaves too little symmetry, which moved three solutes' volumes by 0.3 to 0.8 Å³. Solutes from Ti to Co, Nb to Ru and Ta to Os are given a starting spin. If PET-OMat finds that a rattle lowers any stack with the solute, all four start from its rattled minima. Those stacks, and the ones with spin in Ag or Au, have 11×11×4 k-points, or 13×13×5 in Cu. Those with Fe or Co have 9×9×3, which moved their unrelaxed slopes by under 0.2 mJ/m². They are also relaxed from four random fillings of that atom's d shell, and the lowest state counts.", "check_against_measurements": {"summary": "Six pure metals' faults were compared with the medians of electron microscopy's values (among them Cockayne 1971, Stobbs 1971, Jenkins 1972, Carter 1977, Mills 1989 and Balk 2001), and the ratio between two of them was about 30% off. Five solutes' slopes were 1.6 mJ/m² off for each at.%, against 2.7 for predicting no change: Sn in Ag (Ruff 1967), and in Cu, where ours were all steeper, Al (Carter 1977 and others), Mn (Phil. Mag. A 56, 161, 1987), Zn (Howie 1961) and Ge (J. Phys. Soc. Japan 18 Suppl. II, 118, 1963), the last two being single alloys of 8 to 10 at.% that we set against other studies' pure Cu. A sixth, Mg in Al (Kritzinger 1967), whose measured change is within its own error, was missed by 36. Those slopes took the pure metal as the zero. After tests in thicker stacks the third layer replaced it, and the same five are then 0.95 mJ/m² off, which is no fresh test. Differences between solutes were tested only within Cu, while nothing checks a solute in Au or the added volume.", "properties": {"slope of the stacking-fault energy": {"bar": "missed, with an error of 1.6 mJ/m² on five solutes in Cu and Ag, which is just at the bar and beats the 2.7 of predicting no change, though counting an imprecise measurement in Al would make both about 15, and the slope's zero has since been changed", "least_change_taken_as_resolved": "2.4 mJ/m² per at.%"}}}, "limits": "All is at 0 K. The solute takes the place of a metal atom and lies at random, so it doesn't gather at the fault, and whether it would dissolve or precipitate isn't tested. Each solute has six images of itself two bond lengths away in its layer, with their spins parallel. The third layer is the slope's zero, which leaves out whatever the solute does from afar, as by swelling the lattice. For six solutes in Cu, five of them picked since their third layer lay far from the pure metal's value, stacks of twelve layers gave slopes within 1.0 mJ/m² of these with their own farthest layer as the zero, and within 2.6 with the pure metal as the zero. All four slopes that were checked in Cu were 0.4 to 1.2 mJ/m² too negative, so the sign of a slope smaller than that is unsure. Lower states are sought only in the stacks with Fe or Co, from four other starts, which may miss one. Any other cell with spin starts from one state.", "values": [{"property": "volume that one dissolved atom adds", "value": -1.343, "unit": "Å³"}, {"property": "stacking-fault energy of the pure metal", "value": 51.074, "unit": "mJ/m²"}, {"property": "slope of the stacking-fault energy", "value": 2.34, "unit": "mJ/m² per at.%"}], "report": "Cu is fcc here, with a = 3.577 Å and a bulk modulus of 163 GPa.\nIn the grain, Ni (in place of one Cu, 12 neighbours at 2.52 Å and the next at 3.58) changes the volume by -1.34 Å³, or -12% of one Cu atom's. The learned potential PET-OMat relaxed that cell, and r²SCAN's forces on it were too small to ask for a further step.\nAt 0 K, the intrinsic stacking fault of pure Cu costs 51.1 mJ/m². With Ni as a quarter of the first, second or third layer from the fault, it costs 73.7, 56.7 or 50.6. In so thin a stack the solute's images can shift all three alike, so the third is taken as the zero. A random solution has the first two's differences from it on both sides of the fault, so each at.% changes the fault's energy by +2.34 mJ/m².", "cells": [{"cell": "clean grain", "dft_version": "0.2.0", "k_mesh": [6, 6, 6], "energy_eV": -716173.368090774, "stress_GPa": [[-0.0239, 0.0, -0.0], [0.0, -0.0239, -0.0], [-0.0, -0.0, -0.0239]], "total_site_moment_bohr_magnetons": 0.0, "start_made_by": "the ideal lattice", "start_angstrom": {"symbols": ["Cu", "Cu", "Cu", "Cu", "Cu", "Cu", "Cu", "Cu", "Cu", "Cu", "Cu", "Cu", "Cu", "Cu", "Cu", "Cu", "Cu", "Cu", "Cu", "Cu", "Cu", "Cu", "Cu", "Cu", "Cu", "Cu", "Cu", "Cu", "Cu", "Cu", "Cu", "Cu", "Cu", "Cu", "Cu", "Cu", "Cu", "Cu", "Cu", "Cu", "Cu", "Cu", "Cu", "Cu", "Cu", "Cu", "Cu", "Cu", "Cu", "Cu", "Cu", "Cu", "Cu", "Cu", "Cu", "Cu", "Cu", "Cu", "Cu", "Cu", "Cu", "Cu", "Cu", "Cu", "Cu", "Cu", "Cu", "Cu", "Cu", "Cu", "Cu", "Cu", "Cu", "Cu", "Cu", "Cu", "Cu", "Cu", "Cu", "Cu", "Cu", "Cu", "Cu", "Cu", "Cu", "Cu", "Cu", "Cu", "Cu", "Cu", "Cu", "Cu", "Cu", "Cu", "Cu", "Cu", "Cu", "Cu", "Cu", "Cu", "Cu", "Cu", "Cu", "Cu", "Cu", "Cu", "Cu", "Cu"], "cell": [[10.7304, 0.0, 0.0], [0.0, 10.7304, 0.0], [0.0, 0.0, 10.7304]], "positions": [[0.0, 0.0, 0.0], [0.0, 1.7884, 1.7884], [1.7884, 0.0, 1.7884], [1.7884, 1.7884, 0.0], [0.0, 0.0, 3.5768], [0.0, 1.7884, 5.3652], [1.7884, 0.0, 5.3652], [1.7884, 1.7884, 3.5768], [0.0, 0.0, 7.1536], [0.0, 1.7884, 8.942], [1.7884, 0.0, 8.942], [1.7884, 1.7884, 7.1536], [0.0, 3.5768, 0.0], [0.0, 5.3652, 1.7884], [1.7884, 3.5768, 1.7884], [1.7884, 5.3652, 0.0], [0.0, 3.5768, 3.5768], [0.0, 5.3652, 5.3652], [1.7884, 3.5768, 5.3652], [1.7884, 5.3652, 3.5768], [0.0, 3.5768, 7.1536], [0.0, 5.3652, 8.942], [1.7884, 3.5768, 8.942], [1.7884, 5.3652, 7.1536], [0.0, 7.1536, 0.0], [0.0, 8.942, 1.7884], [1.7884, 7.1536, 1.7884], [1.7884, 8.942, 0.0], [0.0, 7.1536, 3.5768], [0.0, 8.942, 5.3652], [1.7884, 7.1536, 5.3652], [1.7884, 8.942, 3.5768], [0.0, 7.1536, 7.1536], [0.0, 8.942, 8.942], [1.7884, 7.1536, 8.942], [1.7884, 8.942, 7.1536], [3.5768, 0.0, 0.0], [3.5768, 1.7884, 1.7884], [5.3652, 0.0, 1.7884], [5.3652, 1.7884, 0.0], [3.5768, 0.0, 3.5768], [3.5768, 1.7884, 5.3652], [5.3652, 0.0, 5.3652], [5.3652, 1.7884, 3.5768], [3.5768, 0.0, 7.1536], [3.5768, 1.7884, 8.942], [5.3652, 0.0, 8.942], [5.3652, 1.7884, 7.1536], [3.5768, 3.5768, 0.0], [3.5768, 5.3652, 1.7884], [5.3652, 3.5768, 1.7884], [5.3652, 5.3652, 0.0], [3.5768, 3.5768, 3.5768], [3.5768, 5.3652, 5.3652], [5.3652, 3.5768, 5.3652], [5.3652, 5.3652, 3.5768], [3.5768, 3.5768, 7.1536], [3.5768, 5.3652, 8.942], [5.3652, 3.5768, 8.942], [5.3652, 5.3652, 7.1536], [3.5768, 7.1536, 0.0], [3.5768, 8.942, 1.7884], [5.3652, 7.1536, 1.7884], [5.3652, 8.942, 0.0], [3.5768, 7.1536, 3.5768], [3.5768, 8.942, 5.3652], [5.3652, 7.1536, 5.3652], [5.3652, 8.942, 3.5768], [3.5768, 7.1536, 7.1536], [3.5768, 8.942, 8.942], [5.3652, 7.1536, 8.942], [5.3652, 8.942, 7.1536], [7.1536, 0.0, 0.0], [7.1536, 1.7884, 1.7884], [8.942, 0.0, 1.7884], [8.942, 1.7884, 0.0], [7.1536, 0.0, 3.5768], [7.1536, 1.7884, 5.3652], [8.942, 0.0, 5.3652], [8.942, 1.7884, 3.5768], [7.1536, 0.0, 7.1536], [7.1536, 1.7884, 8.942], [8.942, 0.0, 8.942], [8.942, 1.7884, 7.1536], [7.1536, 3.5768, 0.0], [7.1536, 5.3652, 1.7884], [8.942, 3.5768, 1.7884], [8.942, 5.3652, 0.0], [7.1536, 3.5768, 3.5768], [7.1536, 5.3652, 5.3652], [8.942, 3.5768, 5.3652], [8.942, 5.3652, 3.5768], [7.1536, 3.5768, 7.1536], [7.1536, 5.3652, 8.942], [8.942, 3.5768, 8.942], [8.942, 5.3652, 7.1536], [7.1536, 7.1536, 0.0], [7.1536, 8.942, 1.7884], [8.942, 7.1536, 1.7884], [8.942, 8.942, 0.0], [7.1536, 7.1536, 3.5768], [7.1536, 8.942, 5.3652], [8.942, 7.1536, 5.3652], [8.942, 8.942, 3.5768], [7.1536, 7.1536, 7.1536], [7.1536, 8.942, 8.942], [8.942, 7.1536, 8.942], [8.942, 8.942, 7.1536]]}, "relaxed_by_dft_angstrom": {"symbols": ["Cu", "Cu", "Cu", "Cu", "Cu", "Cu", "Cu", "Cu", "Cu", "Cu", "Cu", "Cu", "Cu", "Cu", "Cu", "Cu", "Cu", "Cu", "Cu", "Cu", "Cu", "Cu", "Cu", "Cu", "Cu", "Cu", "Cu", "Cu", "Cu", "Cu", "Cu", "Cu", "Cu", "Cu", "Cu", "Cu", "Cu", "Cu", "Cu", "Cu", "Cu", "Cu", "Cu", "Cu", "Cu", "Cu", "Cu", "Cu", "Cu", "Cu", "Cu", "Cu", "Cu", "Cu", "Cu", "Cu", "Cu", "Cu", "Cu", "Cu", "Cu", "Cu", "Cu", "Cu", "Cu", "Cu", "Cu", "Cu", "Cu", "Cu", "Cu", "Cu", "Cu", "Cu", "Cu", "Cu", "Cu", "Cu", "Cu", "Cu", "Cu", "Cu", "Cu", "Cu", "Cu", "Cu", "Cu", "Cu", "Cu", "Cu", "Cu", "Cu", "Cu", "Cu", "Cu", "Cu", "Cu", "Cu", "Cu", "Cu", "Cu", "Cu", "Cu", "Cu", "Cu", "Cu", "Cu", "Cu"], "cell": [[10.7304, 0.0, 0.0], [0.0, 10.7304, 0.0], [0.0, 0.0, 10.7304]], "positions": [[-0.0, -0.0, -0.0], [-0.0, 1.7884, 1.7884], [1.7884, -0.0, 1.7884], [1.7884, 1.7884, -0.0], [-0.0, -0.0, 3.5768], [-0.0, 1.7884, 5.3652], [1.7884, -0.0, 5.3652], [1.7884, 1.7884, 3.5768], [-0.0, -0.0, 7.1536], [-0.0, 1.7884, 8.942], [1.7884, -0.0, 8.942], [1.7884, 1.7884, 7.1536], [-0.0, 3.5768, -0.0], [-0.0, 5.3652, 1.7884], [1.7884, 3.5768, 1.7884], [1.7884, 5.3652, -0.0], [-0.0, 3.5768, 3.5768], [-0.0, 5.3652, 5.3652], [1.7884, 3.5768, 5.3652], [1.7884, 5.3652, 3.5768], [-0.0, 3.5768, 7.1536], [-0.0, 5.3652, 8.942], [1.7884, 3.5768, 8.942], [1.7884, 5.3652, 7.1536], [-0.0, 7.1536, -0.0], [-0.0, 8.942, 1.7884], [1.7884, 7.1536, 1.7884], [1.7884, 8.942, -0.0], [-0.0, 7.1536, 3.5768], [-0.0, 8.942, 5.3652], [1.7884, 7.1536, 5.3652], [1.7884, 8.942, 3.5768], [-0.0, 7.1536, 7.1536], [-0.0, 8.942, 8.942], [1.7884, 7.1536, 8.942], [1.7884, 8.942, 7.1536], [3.5768, -0.0, -0.0], [3.5768, 1.7884, 1.7884], [5.3652, -0.0, 1.7884], [5.3652, 1.7884, -0.0], [3.5768, -0.0, 3.5768], [3.5768, 1.7884, 5.3652], [5.3652, -0.0, 5.3652], [5.3652, 1.7884, 3.5768], [3.5768, -0.0, 7.1536], [3.5768, 1.7884, 8.942], [5.3652, -0.0, 8.942], [5.3652, 1.7884, 7.1536], [3.5768, 3.5768, -0.0], [3.5768, 5.3652, 1.7884], [5.3652, 3.5768, 1.7884], [5.3652, 5.3652, -0.0], [3.5768, 3.5768, 3.5768], [3.5768, 5.3652, 5.3652], [5.3652, 3.5768, 5.3652], [5.3652, 5.3652, 3.5768], [3.5768, 3.5768, 7.1536], [3.5768, 5.3652, 8.942], [5.3652, 3.5768, 8.942], [5.3652, 5.3652, 7.1536], [3.5768, 7.1536, -0.0], [3.5768, 8.942, 1.7884], [5.3652, 7.1536, 1.7884], [5.3652, 8.942, -0.0], [3.5768, 7.1536, 3.5768], [3.5768, 8.942, 5.3652], [5.3652, 7.1536, 5.3652], [5.3652, 8.942, 3.5768], [3.5768, 7.1536, 7.1536], [3.5768, 8.942, 8.942], [5.3652, 7.1536, 8.942], [5.3652, 8.942, 7.1536], [7.1536, -0.0, -0.0], [7.1536, 1.7884, 1.7884], [8.942, -0.0, 1.7884], [8.942, 1.7884, -0.0], [7.1536, -0.0, 3.5768], [7.1536, 1.7884, 5.3652], [8.942, -0.0, 5.3652], [8.942, 1.7884, 3.5768], [7.1536, -0.0, 7.1536], [7.1536, 1.7884, 8.942], [8.942, -0.0, 8.942], [8.942, 1.7884, 7.1536], [7.1536, 3.5768, -0.0], [7.1536, 5.3652, 1.7884], [8.942, 3.5768, 1.7884], [8.942, 5.3652, -0.0], [7.1536, 3.5768, 3.5768], [7.1536, 5.3652, 5.3652], [8.942, 3.5768, 5.3652], [8.942, 5.3652, 3.5768], [7.1536, 3.5768, 7.1536], [7.1536, 5.3652, 8.942], [8.942, 3.5768, 8.942], [8.942, 5.3652, 7.1536], [7.1536, 7.1536, -0.0], [7.1536, 8.942, 1.7884], [8.942, 7.1536, 1.7884], [8.942, 8.942, -0.0], [7.1536, 7.1536, 3.5768], [7.1536, 8.942, 5.3652], [8.942, 7.1536, 5.3652], [8.942, 8.942, 3.5768], [7.1536, 7.1536, 7.1536], [7.1536, 8.942, 8.942], [8.942, 7.1536, 8.942], [8.942, 8.942, 7.1536]]}}, {"cell": "grain with one Ni", "site": "in place of one Cu, 12 neighbours at 2.52 Å and the next at 3.58", "energy_from_the_grain_eV": 0.0, "dft_version": "0.2.0", "k_mesh": [6, 6, 6], "energy_eV": -715387.3577401834, "stress_GPa": [[0.1535, -0.0, -0.0], [-0.0, 0.1535, -0.0], [-0.0, -0.0, 0.1535]], "total_site_moment_bohr_magnetons": 0.0, "start_made_by": "relaxation in the learned potential PET-OMat", "start_angstrom": {"symbols": ["Ni", "Cu", "Cu", "Cu", "Cu", "Cu", "Cu", "Cu", "Cu", "Cu", "Cu", "Cu", "Cu", "Cu", "Cu", "Cu", "Cu", "Cu", "Cu", "Cu", "Cu", "Cu", "Cu", "Cu", "Cu", "Cu", "Cu", "Cu", "Cu", "Cu", "Cu", "Cu", "Cu", "Cu", "Cu", "Cu", "Cu", "Cu", "Cu", "Cu", "Cu", "Cu", "Cu", "Cu", "Cu", "Cu", "Cu", "Cu", "Cu", "Cu", "Cu", "Cu", "Cu", "Cu", "Cu", "Cu", "Cu", "Cu", "Cu", "Cu", "Cu", "Cu", "Cu", "Cu", "Cu", "Cu", "Cu", "Cu", "Cu", "Cu", "Cu", "Cu", "Cu", "Cu", "Cu", "Cu", "Cu", "Cu", "Cu", "Cu", "Cu", "Cu", "Cu", "Cu", "Cu", "Cu", "Cu", "Cu", "Cu", "Cu", "Cu", "Cu", "Cu", "Cu", "Cu", "Cu", "Cu", "Cu", "Cu", "Cu", "Cu", "Cu", "Cu", "Cu", "Cu", "Cu", "Cu", "Cu"], "cell": [[10.7304, 0.0, 0.0], [0.0, 10.7304, 0.0], [0.0, 0.0, 10.7304]], "positions": [[0.001142, 0.002503, 0.005775], [0.001142, 1.782474, 1.785746], [1.781113, 0.002503, 1.785746], [1.781113, 1.782474, 0.005775], [0.001142, 0.002503, 3.582045], [0.001142, 1.790541, 5.370975], [1.78918, 0.002503, 5.370975], [1.788206, 1.789568, 3.581106], [0.001142, 0.002503, 7.159906], [0.001142, 1.782474, 8.956204], [1.781113, 0.002503, 8.956204], [1.788206, 1.789568, 7.160844], [0.001142, 3.578773, 0.005775], [0.001142, 5.367703, 1.793813], [1.788206, 3.577834, 1.79284], [1.78918, 5.367703, 0.005775], [0.001142, 3.576494, 3.579766], [0.001142, 5.367703, 5.370975], [1.788744, 3.57873, 5.370975], [1.788744, 5.367703, 3.582002], [0.001142, 3.576494, 7.162184], [0.001142, 5.367703, 8.948137], [1.788206, 3.577834, 8.94911], [1.788744, 5.367703, 7.159949], [0.001142, 7.156634, 0.005775], [0.001142, 8.952932, 1.785746], [1.788206, 7.157572, 1.79284], [1.781113, 8.952932, 0.005775], [0.001142, 7.158912, 3.579766], [0.001142, 8.944865, 5.370975], [1.788744, 7.156677, 5.370975], [1.788206, 8.945838, 3.581106], [0.001142, 7.158912, 7.162184], [0.001142, 8.952932, 8.956204], [1.788206, 7.157572, 8.94911], [1.788206, 8.945838, 7.160844], [3.577411, 0.002503, 0.005775], [3.576472, 1.789568, 1.79284], [5.366342, 0.002503, 1.793813], [5.366342, 1.790541, 0.005775], [3.575132, 0.002503, 3.579766], [3.577368, 1.790106, 5.370975], [5.366342, 0.002503, 5.370975], [5.366342, 1.790106, 3.582002], [3.575132, 0.002503, 7.162184], [3.576472, 1.789568, 8.94911], [5.366342, 0.002503, 8.948137], [5.366342, 1.790106, 7.159949], [3.575132, 3.576494, 0.005775], [3.577368, 5.367703, 1.793378], [5.366342, 3.57873, 1.793378], [5.366342, 5.367703, 0.005775], [3.577205, 3.578566, 3.581838], [3.577435, 5.367703, 5.370975], [5.366342, 3.578797, 5.370975], [5.366342, 5.367703, 3.582068], [3.577205, 3.578566, 7.160112], [3.577368, 5.367703, 8.948572], [5.366342, 3.57873, 8.948572], [5.366342, 5.367703, 7.159882], [3.575132, 7.158912, 0.005775], [3.576472, 8.945838, 1.79284], [5.366342, 7.156677, 1.793378], [5.366342, 8.944865, 0.005775], [3.577205, 7.15684, 3.581838], [3.577368, 8.9453, 5.370975], [5.366342, 7.15661, 5.370975], [5.366342, 8.9453, 3.582002], [3.577205, 7.15684, 7.160112], [3.576472, 8.945838, 8.94911], [5.366342, 7.156677, 8.948572], [5.366342, 8.9453, 7.159949], [7.155272, 0.002503, 0.005775], [7.156211, 1.789568, 1.79284], [8.95157, 0.002503, 1.785746], [8.95157, 1.782474, 0.005775], [7.157551, 0.002503, 3.579766], [7.155315, 1.790106, 5.370975], [8.943504, 0.002503, 5.370975], [8.944477, 1.789568, 3.581106], [7.157551, 0.002503, 7.162184], [7.156211, 1.789568, 8.94911], [8.95157, 0.002503, 8.956204], [8.944477, 1.789568, 7.160844], [7.157551, 3.576494, 0.005775], [7.155315, 5.367703, 1.793378], [8.944477, 3.577834, 1.79284], [8.943504, 5.367703, 0.005775], [7.155478, 3.578566, 3.581838], [7.155248, 5.367703, 5.370975], [8.943939, 3.57873, 5.370975], [8.943939, 5.367703, 3.582002], [7.155478, 3.578566, 7.160112], [7.155315, 5.367703, 8.948572], [8.944477, 3.577834, 8.94911], [8.943939, 5.367703, 7.159949], [7.157551, 7.158912, 0.005775], [7.156211, 8.945838, 1.79284], [8.944477, 7.157572, 1.79284], [8.95157, 8.952932, 0.005775], [7.155478, 7.15684, 3.581838], [7.155315, 8.9453, 5.370975], [8.943939, 7.156677, 5.370975], [8.944477, 8.945838, 3.581106], [7.155478, 7.15684, 7.160112], [7.156211, 8.945838, 8.94911], [8.944477, 7.157572, 8.94911], [8.944477, 8.945838, 7.160844]]}, "relaxed_by_dft_angstrom": {"symbols": ["Ni", "Cu", "Cu", "Cu", "Cu", "Cu", "Cu", "Cu", "Cu", "Cu", "Cu", "Cu", "Cu", "Cu", "Cu", "Cu", "Cu", "Cu", "Cu", "Cu", "Cu", "Cu", "Cu", "Cu", "Cu", "Cu", "Cu", "Cu", "Cu", "Cu", "Cu", "Cu", "Cu", "Cu", "Cu", "Cu", "Cu", "Cu", "Cu", "Cu", "Cu", "Cu", "Cu", "Cu", "Cu", "Cu", "Cu", "Cu", "Cu", "Cu", "Cu", "Cu", "Cu", "Cu", "Cu", "Cu", "Cu", "Cu", "Cu", "Cu", "Cu", "Cu", "Cu", "Cu", "Cu", "Cu", "Cu", "Cu", "Cu", "Cu", "Cu", "Cu", "Cu", "Cu", "Cu", "Cu", "Cu", "Cu", "Cu", "Cu", "Cu", "Cu", "Cu", "Cu", "Cu", "Cu", "Cu", "Cu", "Cu", "Cu", "Cu", "Cu", "Cu", "Cu", "Cu", "Cu", "Cu", "Cu", "Cu", "Cu", "Cu", "Cu", "Cu", "Cu", "Cu", "Cu", "Cu", "Cu"], "cell": [[10.7304, 0.0, 0.0], [0.0, 10.7304, 0.0], [0.0, 0.0, 10.7304]], "positions": [[0.001142, 0.002503, 0.005775], [0.001142, 1.782474, 1.785746], [1.781113, 0.002503, 1.785746], [1.781113, 1.782474, 0.005775], [0.001142, 0.002503, 3.582045], [0.001142, 1.790541, 5.370975], [1.78918, 0.002503, 5.370975], [1.788207, 1.789568, 3.581106], [0.001142, 0.002503, 7.159906], [0.001142, 1.782474, 8.956204], [1.781113, 0.002503, 8.956204], [1.788207, 1.789568, 7.160844], [0.001142, 3.578773, 0.005775], [0.001142, 5.367703, 1.793813], [1.788207, 3.577834, 1.79284], [1.78918, 5.367703, 0.005775], [0.001142, 3.576494, 3.579766], [0.001142, 5.367703, 5.370975], [1.788745, 3.57873, 5.370975], [1.788745, 5.367703, 3.582002], [0.001142, 3.576494, 7.162184], [0.001142, 5.367703, 8.948137], [1.788207, 3.577834, 8.94911], [1.788745, 5.367703, 7.159949], [0.001142, 7.156634, 0.005775], [0.001142, 8.952932, 1.785746], [1.788207, 7.157572, 1.79284], [1.781113, 8.952932, 0.005775], [0.001142, 7.158912, 3.579766], [0.001142, 8.944865, 5.370975], [1.788745, 7.156677, 5.370975], [1.788207, 8.945838, 3.581106], [0.001142, 7.158912, 7.162184], [0.001142, 8.952932, 8.956204], [1.788207, 7.157572, 8.94911], [1.788207, 8.945838, 7.160844], [3.577411, 0.002503, 0.005775], [3.576473, 1.789568, 1.79284], [5.366342, 0.002503, 1.793813], [5.366342, 1.790541, 0.005775], [3.575133, 0.002503, 3.579766], [3.577368, 1.790106, 5.370975], [5.366342, 0.002503, 5.370975], [5.366342, 1.790106, 3.582002], [3.575133, 0.002503, 7.162184], [3.576473, 1.789568, 8.94911], [5.366342, 0.002503, 8.948137], [5.366342, 1.790106, 7.159949], [3.575133, 3.576494, 0.005775], [3.577368, 5.367703, 1.793378], [5.366342, 3.57873, 1.793378], [5.366342, 5.367703, 0.005775], [3.577205, 3.578566, 3.581838], [3.577435, 5.367703, 5.370975], [5.366342, 3.578796, 5.370975], [5.366342, 5.367703, 3.582068], [3.577205, 3.578566, 7.160112], [3.577368, 5.367703, 8.948572], [5.366342, 3.57873, 8.948572], [5.366342, 5.367703, 7.159882], [3.575133, 7.158912, 0.005775], [3.576473, 8.945838, 1.79284], [5.366342, 7.156677, 1.793378], [5.366342, 8.944865, 0.005775], [3.577205, 7.15684, 3.581838], [3.577368, 8.9453, 5.370975], [5.366342, 7.15661, 5.370975], [5.366342, 8.9453, 3.582002], [3.577205, 7.15684, 7.160112], [3.576473, 8.945838, 8.94911], [5.366342, 7.156677, 8.948572], [5.366342, 8.9453, 7.159949], [7.155272, 0.002503, 0.005775], [7.156211, 1.789568, 1.79284], [8.951571, 0.002503, 1.785746], [8.951571, 1.782474, 0.005775], [7.157551, 0.002503, 3.579766], [7.155315, 1.790106, 5.370975], [8.943504, 0.002503, 5.370975], [8.944477, 1.789568, 3.581106], [7.157551, 0.002503, 7.162184], [7.156211, 1.789568, 8.94911], [8.951571, 0.002503, 8.956204], [8.944477, 1.789568, 7.160844], [7.157551, 3.576494, 0.005775], [7.155315, 5.367703, 1.793378], [8.944477, 3.577834, 1.79284], [8.943504, 5.367703, 0.005775], [7.155479, 3.578566, 3.581838], [7.155248, 5.367703, 5.370975], [8.943939, 3.57873, 5.370975], [8.943939, 5.367703, 3.582002], [7.155479, 3.578566, 7.160112], [7.155315, 5.367703, 8.948572], [8.944477, 3.577834, 8.94911], [8.943939, 5.367703, 7.159949], [7.157551, 7.158912, 0.005775], [7.156211, 8.945838, 1.79284], [8.944477, 7.157572, 1.79284], [8.951571, 8.952932, 0.005775], [7.155479, 7.15684, 3.581838], [7.155315, 8.9453, 5.370975], [8.943939, 7.156677, 5.370975], [8.944477, 8.945838, 3.581106], [7.155479, 7.15684, 7.160112], [7.156211, 8.945838, 8.94911], [8.944477, 7.157572, 8.94911], [8.944477, 8.945838, 7.160844]]}}, {"cell": "close-packed stack, pure, with no fault", "dft_version": "0.2.0", "k_mesh": [17, 17, 6], "energy_eV": -159149.63501118048, "stress_GPa": [[0.0188, -0.0, 0.0], [-0.0, 0.0188, -0.0], [0.0, -0.0, -0.026]], "total_site_moment_bohr_magnetons": 0.0, "start_made_by": "the ideal lattice", "start_angstrom": {"symbols": ["Cu", "Cu", "Cu", "Cu", "Cu", "Cu", "Cu", "Cu", "Cu", "Cu", "Cu", "Cu", "Cu", "Cu", "Cu", "Cu", "Cu", "Cu", "Cu", "Cu", "Cu", "Cu", "Cu", "Cu"], "cell": [[5.058642, -0.0, 0.0], [2.529321, 4.380912, 0.0], [0.0, -0.0, 12.391091]], "positions": [[0.0, 0.0, 0.0], [1.26466, 2.190456, 0.0], [2.529321, -0.0, 0.0], [3.793981, 2.190456, 0.0], [1.26466, 0.730152, 2.065182], [2.529321, 2.920608, 2.065182], [3.793981, 0.730152, 2.065182], [5.058642, 2.920608, 2.065182], [2.529321, 1.460304, 4.130364], [3.793981, 3.65076, 4.130364], [5.058642, 1.460304, 4.130364], [6.323302, 3.65076, 4.130364], [3.793981, 2.190456, 6.195546], [2.529321, -0.0, 6.195546], [1.26466, 2.190456, 6.195546], [0.0, -0.0, 6.195546], [5.058642, 2.920608, 8.260728], [3.793981, 0.730152, 8.260728], [2.529321, 2.920608, 8.260728], [1.26466, 0.730152, 8.260728], [6.323302, 3.65076, 10.32591], [5.058642, 1.460304, 10.32591], [3.793981, 3.65076, 10.32591], [2.529321, 1.460304, 10.32591]]}, "relaxed_by_dft_angstrom": {"symbols": ["Cu", "Cu", "Cu", "Cu", "Cu", "Cu", "Cu", "Cu", "Cu", "Cu", "Cu", "Cu", "Cu", "Cu", "Cu", "Cu", "Cu", "Cu", "Cu", "Cu", "Cu", "Cu", "Cu", "Cu"], "cell": [[5.058642, 0.0, 0.0], [2.529321, 4.380912, 0.0], [0.0, 0.0, 12.391091]], "positions": [[-0.0, -0.0, 0.0], [1.26466, 2.190456, 0.0], [2.529321, -0.0, 0.0], [3.793981, 2.190456, 0.0], [1.26466, 0.730152, 2.065182], [2.529321, 2.920608, 2.065182], [3.793981, 0.730152, 2.065182], [5.058642, 2.920608, 2.065182], [2.529321, 1.460304, 4.130364], [3.793981, 3.65076, 4.130364], [5.058642, 1.460304, 4.130364], [6.323302, 3.65076, 4.130364], [3.793981, 2.190456, 6.195546], [2.529321, -0.0, 6.195546], [1.26466, 2.190456, 6.195546], [-0.0, -0.0, 6.195546], [5.058642, 2.920608, 8.260728], [3.793981, 0.730152, 8.260728], [2.529321, 2.920608, 8.260728], [1.26466, 0.730152, 8.260728], [6.323302, 3.65076, 10.32591], [5.058642, 1.460304, 10.32591], [3.793981, 3.65076, 10.32591], [2.529321, 1.460304, 10.32591]]}}, {"cell": "close-packed stack, pure, with a fault", "dft_version": "0.2.0", "k_mesh": [17, 17, 6], "energy_eV": -159149.56436518327, "stress_GPa": [[0.0863, -0.001, 0.0045], [-0.001, 0.0851, -0.0026], [0.0045, -0.0026, -0.3107]], "total_site_moment_bohr_magnetons": 0.0, "start_made_by": "the ideal lattice", "start_angstrom": {"symbols": ["Cu", "Cu", "Cu", "Cu", "Cu", "Cu", "Cu", "Cu", "Cu", "Cu", "Cu", "Cu", "Cu", "Cu", "Cu", "Cu", "Cu", "Cu", "Cu", "Cu", "Cu", "Cu", "Cu", "Cu"], "cell": [[5.058642, -0.0, 0.0], [2.529321, 4.380912, 0.0], [-1.26466, 0.730152, 12.391091]], "positions": [[0.0, 0.0, 0.0], [1.26466, 2.190456, 0.0], [2.529321, -0.0, 0.0], [3.793981, 2.190456, 0.0], [1.26466, 0.730152, 2.065182], [2.529321, 2.920608, 2.065182], [3.793981, 0.730152, 2.065182], [5.058642, 2.920608, 2.065182], [2.529321, 1.460304, 4.130364], [3.793981, 3.65076, 4.130364], [5.058642, 1.460304, 4.130364], [6.323302, 3.65076, 4.130364], [3.793981, 2.190456, 6.195546], [5.058642, 4.380912, 6.195546], [1.26466, 2.190456, 6.195546], [2.529321, 4.380912, 6.195546], [5.058642, 2.920608, 8.260728], [3.793981, 0.730152, 8.260728], [2.529321, 2.920608, 8.260728], [1.26466, 0.730152, 8.260728], [1.26466, 3.65076, 10.32591], [0.0, 1.460304, 10.32591], [3.793981, 3.65076, 10.32591], [2.529321, 1.460304, 10.32591]]}, "relaxed_by_dft_angstrom": {"symbols": ["Cu", "Cu", "Cu", "Cu", "Cu", "Cu", "Cu", "Cu", "Cu", "Cu", "Cu", "Cu", "Cu", "Cu", "Cu", "Cu", "Cu", "Cu", "Cu", "Cu", "Cu", "Cu", "Cu", "Cu"], "cell": [[5.058642, 0.0, 0.0], [2.529321, 4.380912, 0.0], [-1.26466, 0.730152, 12.391091]], "positions": [[2.9e-05, -1.7e-05, 0.003569], [1.264689, 2.190439, 0.003569], [2.52935, -1.7e-05, 0.003569], [3.79401, 2.190439, 0.003569], [1.264682, 0.730139, 2.069665], [2.529342, 2.920595, 2.069665], [3.794003, 0.730139, 2.069665], [5.058663, 2.920595, 2.069665], [2.52933, 1.460299, 4.131481], [3.793991, 3.650755, 4.131481], [5.058651, 1.460299, 4.131481], [6.323312, 3.650755, 4.131481], [3.793972, 2.190461, 6.194429], [5.058632, 4.380917, 6.194429], [1.264651, 2.190461, 6.194429], [2.529311, 4.380917, 6.194429], [5.05862, 2.920621, 8.256245], [3.79396, 0.730165, 8.256245], [2.529299, 2.920621, 8.256245], [1.264639, 0.730165, 8.256245], [1.264631, 3.650777, 10.322341], [-2.9e-05, 1.460321, 10.322341], [3.793952, 3.650777, 10.322341], [2.529292, 1.460321, 10.322341]]}}, {"cell": "close-packed stack, one Ni, with no fault", "k_mesh": [17, 17, 6], "energy_eV": -158363.63047600197, "stress_GPa": [[-0.0864, 0.0, -0.0], [0.0, -0.0864, 0.0], [-0.0, 0.0, 0.0686]], "total_site_moment_bohr_magnetons": 0.0, "start_made_by": "the ideal lattice", "start_angstrom": {"symbols": ["Ni", "Cu", "Cu", "Cu", "Cu", "Cu", "Cu", "Cu", "Cu", "Cu", "Cu", "Cu", "Cu", "Cu", "Cu", "Cu", "Cu", "Cu", "Cu", "Cu", "Cu", "Cu", "Cu", "Cu"], "cell": [[5.050157, -0.0, 0.0], [2.525078, 4.373564, 0.0], [0.0, 0.0, 12.370307]], "positions": [[0.0, 0.0, 0.0], [1.262539, 2.186782, 0.0], [2.525078, -0.0, 0.0], [3.787617, 2.186782, 0.0], [1.262539, 0.728927, 2.061718], [2.525078, 2.915709, 2.061718], [3.787617, 0.728927, 2.061718], [5.050157, 2.915709, 2.061718], [2.525078, 1.457855, 4.123436], [3.787617, 3.644637, 4.123436], [5.050157, 1.457855, 4.123436], [6.312696, 3.644637, 4.123436], [3.787617, 2.186782, 6.185153], [2.525078, 0.0, 6.185153], [1.262539, 2.186782, 6.185153], [-0.0, 0.0, 6.185153], [5.050157, 2.915709, 8.246871], [3.787617, 0.728927, 8.246871], [2.525078, 2.915709, 8.246871], [1.262539, 0.728927, 8.246871], [6.312696, 3.644637, 10.308589], [5.050157, 1.457855, 10.308589], [3.787617, 3.644637, 10.308589], [2.525078, 1.457855, 10.308589]]}, "relaxed_by_dft_angstrom": {"symbols": ["Ni", "Cu", "Cu", "Cu", "Cu", "Cu", "Cu", "Cu", "Cu", "Cu", "Cu", "Cu", "Cu", "Cu", "Cu", "Cu", "Cu", "Cu", "Cu", "Cu", "Cu", "Cu", "Cu", "Cu"], "cell": [[5.050157, 0.0, 0.0], [2.525078, 4.373564, 0.0], [0.0, 0.0, 12.370307]], "positions": [[-0.0, 0.0, -0.0], [1.262539, 2.186782, -0.0], [2.525078, 0.0, -0.0], [3.787617, 2.186782, -0.0], [1.257383, 0.72595, 2.044783], [2.525078, 2.921663, 2.044783], [3.792774, 0.72595, 2.044783], [5.050156, 2.915709, 2.059394], [2.525078, 1.457855, 4.111118], [3.787223, 3.644864, 4.117762], [5.050157, 1.457399, 4.117762], [6.31309, 3.644864, 4.117762], [3.787617, 2.186782, 6.185153], [2.525078, 0.0, 6.185153], [1.262539, 2.186782, 6.185153], [-0.0, 0.0, 6.185153], [5.050156, 2.915709, 8.259188], [3.788012, 0.7287, 8.252545], [2.525078, 2.916165, 8.252545], [1.262144, 0.7287, 8.252545], [6.317852, 3.647614, 10.325524], [5.050157, 1.451901, 10.325524], [3.782461, 3.647614, 10.325524], [2.525078, 1.457855, 10.310913]]}}, {"cell": "close-packed stack, one Ni in layer 1 from a fault", "k_mesh": [17, 17, 6], "energy_eV": -158363.52886662586, "stress_GPa": [[-0.0141, 0.0022, -0.0258], [0.0022, -0.0116, 0.0149], [-0.0258, 0.0149, -0.3447]], "total_site_moment_bohr_magnetons": 0.0, "start_made_by": "the ideal lattice", "start_angstrom": {"symbols": ["Ni", "Cu", "Cu", "Cu", "Cu", "Cu", "Cu", "Cu", "Cu", "Cu", "Cu", "Cu", "Cu", "Cu", "Cu", "Cu", "Cu", "Cu", "Cu", "Cu", "Cu", "Cu", "Cu", "Cu"], "cell": [[5.050157, -0.0, 0.0], [2.525078, 4.373564, 0.0], [-1.262539, 0.728927, 12.370307]], "positions": [[0.0, 0.0, 0.0], [1.262539, 2.186782, 0.0], [2.525078, -0.0, 0.0], [3.787617, 2.186782, 0.0], [1.262539, 0.728927, 2.061718], [2.525078, 2.915709, 2.061718], [3.787617, 0.728927, 2.061718], [5.050157, 2.915709, 2.061718], [2.525078, 1.457855, 4.123436], [3.787617, 3.644637, 4.123436], [5.050157, 1.457855, 4.123436], [6.312696, 3.644637, 4.123436], [3.787617, 2.186782, 6.185153], [5.050157, 4.373564, 6.185153], [1.262539, 2.186782, 6.185153], [2.525078, 4.373564, 6.185153], [5.050157, 2.915709, 8.246871], [3.787617, 0.728927, 8.246871], [2.525078, 2.915709, 8.246871], [1.262539, 0.728927, 8.246871], [1.262539, 3.644637, 10.308589], [0.0, 1.457855, 10.308589], [3.787617, 3.644637, 10.308589], [2.525078, 1.457855, 10.308589]]}, "relaxed_by_dft_angstrom": {"symbols": ["Ni", "Cu", "Cu", "Cu", "Cu", "Cu", "Cu", "Cu", "Cu", "Cu", "Cu", "Cu", "Cu", "Cu", "Cu", "Cu", "Cu", "Cu", "Cu", "Cu", "Cu", "Cu", "Cu", "Cu"], "cell": [[5.050157, 0.0, 0.0], [2.525078, 4.373564, 0.0], [-1.262539, 0.728927, 12.370307]], "positions": [[0.000103, -5.9e-05, 0.007255], [1.262536, 2.186784, 0.003217], [2.525015, -3.1e-05, 0.003016], [3.787612, 2.186853, 0.003016], [1.257834, 0.725822, 2.052449], [2.525415, 2.921336, 2.052449], [3.792601, 0.72605, 2.050835], [5.049979, 2.915812, 2.060961], [2.525641, 1.45753, 4.113122], [3.78826, 3.644265, 4.121626], [5.04971, 1.458271, 4.118648], [6.312112, 3.644816, 4.118648], [3.787519, 2.185822, 6.184984], [5.050939, 4.374129, 6.184984], [1.262629, 2.18673, 6.181303], [2.52434, 4.37399, 6.182991], [5.051561, 2.914899, 8.248128], [3.788063, 0.72867, 8.250385], [2.523651, 2.915489, 8.247856], [1.262017, 0.730273, 8.247856], [1.262062, 3.650933, 10.320083], [-0.005692, 1.45512, 10.320083], [3.78782, 3.64452, 10.310386], [2.530465, 1.454744, 10.318787]]}}, {"cell": "close-packed stack, one Ni in layer 2 from a fault", "k_mesh": [17, 17, 6], "energy_eV": -158363.5522734927, "stress_GPa": [[-0.0052, -0.0025, -0.0329], [-0.0025, -0.008, 0.019], [-0.0329, 0.019, -0.2827]], "total_site_moment_bohr_magnetons": 0.0, "start_made_by": "the ideal lattice", "start_angstrom": {"symbols": ["Cu", "Cu", "Cu", "Cu", "Ni", "Cu", "Cu", "Cu", "Cu", "Cu", "Cu", "Cu", "Cu", "Cu", "Cu", "Cu", "Cu", "Cu", "Cu", "Cu", "Cu", "Cu", "Cu", "Cu"], "cell": [[5.050157, -0.0, 0.0], [2.525078, 4.373564, 0.0], [-1.262539, 0.728927, 12.370307]], "positions": [[0.0, 0.0, 0.0], [1.262539, 2.186782, 0.0], [2.525078, -0.0, 0.0], [3.787617, 2.186782, 0.0], [1.262539, 0.728927, 2.061718], [2.525078, 2.915709, 2.061718], [3.787617, 0.728927, 2.061718], [5.050157, 2.915709, 2.061718], [2.525078, 1.457855, 4.123436], [3.787617, 3.644637, 4.123436], [5.050157, 1.457855, 4.123436], [6.312696, 3.644637, 4.123436], [3.787617, 2.186782, 6.185153], [5.050157, 4.373564, 6.185153], [1.262539, 2.186782, 6.185153], [2.525078, 4.373564, 6.185153], [5.050157, 2.915709, 8.246871], [3.787617, 0.728927, 8.246871], [2.525078, 2.915709, 8.246871], [1.262539, 0.728927, 8.246871], [1.262539, 3.644637, 10.308589], [0.0, 1.457855, 10.308589], [3.787617, 3.644637, 10.308589], [2.525078, 1.457855, 10.308589]]}, "relaxed_by_dft_angstrom": {"symbols": ["Cu", "Cu", "Cu", "Cu", "Ni", "Cu", "Cu", "Cu", "Cu", "Cu", "Cu", "Cu", "Cu", "Cu", "Cu", "Cu", "Cu", "Cu", "Cu", "Cu", "Cu", "Cu", "Cu", "Cu"], "cell": [[5.050157, 0.0, 0.0], [2.525078, 4.373564, 0.0], [-1.262539, 0.728927, 12.370307]], "positions": [[0.005422, 0.003621, 0.019844], [1.262114, 2.180276, 0.019844], [2.519252, 0.003364, 0.020851], [3.787677, 2.186748, 0.00614], [1.262435, 0.728987, 2.068857], [2.524948, 2.915785, 2.065824], [3.787546, 0.728939, 2.065923], [5.050111, 2.915766, 2.065923], [2.520049, 1.454643, 4.108795], [3.787884, 3.650598, 4.108795], [5.055151, 1.454971, 4.108223], [6.312357, 3.644832, 4.121476], [3.787552, 2.18682, 6.171259], [5.050265, 4.373502, 6.180243], [1.262656, 2.18688, 6.177667], [2.525052, 4.373414, 6.177667], [5.049876, 2.914303, 8.241778], [3.788695, 0.729873, 8.241778], [2.525594, 2.915411, 8.243742], [1.261702, 0.72941, 8.240828], [1.260755, 3.645667, 10.310551], [0.000619, 1.457497, 10.313602], [3.789743, 3.646262, 10.311729], [2.524734, 1.455201, 10.311729]]}}, {"cell": "close-packed stack, one Ni in layer 3 from a fault", "k_mesh": [17, 17, 6], "energy_eV": -158363.56073218535, "stress_GPa": [[-0.0163, -0.0033, -0.0328], [-0.0033, -0.0201, 0.019], [-0.0328, 0.019, -0.2462]], "total_site_moment_bohr_magnetons": 0.0, "start_made_by": "the ideal lattice", "start_angstrom": {"symbols": ["Cu", "Cu", "Cu", "Cu", "Cu", "Cu", "Cu", "Cu", "Ni", "Cu", "Cu", "Cu", "Cu", "Cu", "Cu", "Cu", "Cu", "Cu", "Cu", "Cu", "Cu", "Cu", "Cu", "Cu"], "cell": [[5.050157, -0.0, 0.0], [2.525078, 4.373564, 0.0], [-1.262539, 0.728927, 12.370307]], "positions": [[0.0, 0.0, 0.0], [1.262539, 2.186782, 0.0], [2.525078, -0.0, 0.0], [3.787617, 2.186782, 0.0], [1.262539, 0.728927, 2.061718], [2.525078, 2.915709, 2.061718], [3.787617, 0.728927, 2.061718], [5.050157, 2.915709, 2.061718], [2.525078, 1.457855, 4.123436], [3.787617, 3.644637, 4.123436], [5.050157, 1.457855, 4.123436], [6.312696, 3.644637, 4.123436], [3.787617, 2.186782, 6.185153], [5.050157, 4.373564, 6.185153], [1.262539, 2.186782, 6.185153], [2.525078, 4.373564, 6.185153], [5.050157, 2.915709, 8.246871], [3.787617, 0.728927, 8.246871], [2.525078, 2.915709, 8.246871], [1.262539, 0.728927, 8.246871], [1.262539, 3.644637, 10.308589], [0.0, 1.457855, 10.308589], [3.787617, 3.644637, 10.308589], [2.525078, 1.457855, 10.308589]]}, "relaxed_by_dft_angstrom": {"symbols": ["Cu", "Cu", "Cu", "Cu", "Cu", "Cu", "Cu", "Cu", "Ni", "Cu", "Cu", "Cu", "Cu", "Cu", "Cu", "Cu", "Cu", "Cu", "Cu", "Cu", "Cu", "Cu", "Cu", "Cu"], "cell": [[5.050157, 0.0, 0.0], [2.525078, 4.373564, 0.0], [-1.262539, 0.728927, 12.370307]], "positions": [[-0.000201, 0.000116, 0.017161], [1.262133, 2.187016, 0.007433], [2.524945, -0.000143, 0.009216], [3.787675, 2.186969, 0.009216], [1.267811, 0.732402, 2.082804], [2.524705, 2.909407, 2.082804], [3.782052, 0.732141, 2.08318], [5.050285, 2.915635, 2.069071], [2.52506, 1.457865, 4.124368], [3.787577, 3.64466, 4.124745], [5.050072, 1.457842, 4.124552], [6.312664, 3.644716, 4.124552], [3.782448, 2.183284, 6.167695], [5.050601, 4.37979, 6.167695], [1.267894, 2.18369, 6.166686], [2.524741, 4.373758, 6.181038], [5.050457, 2.915536, 8.229125], [3.787743, 0.728855, 8.239422], [2.525001, 2.91553, 8.235904], [1.262656, 0.729084, 8.235904], [1.262265, 3.643807, 10.306066], [0.000581, 1.458506, 10.306066], [3.788211, 3.644294, 10.303123], [2.524813, 1.458008, 10.305242]]}}], "run_times": ["r²SCAN equation of state in the DFT code (1 atoms): 16 s on 16 vCPUs (Intel Xeon).", "vibrations with the learned potential PET-OMat (108 atoms): 66 s on 16 vCPUs (Intel Xeon).", "search for sites, and vibrations, with the learned potential PET-OMat (108 atoms): 90 s on 16 vCPUs (Intel Xeon).", "r²SCAN relaxation, 4 runs (24 to 108 atoms): 39 to 267 s each on 16 vCPUs (AMD EPYC, Intel Xeon).", "r²SCAN relaxation, 4 runs (24 atoms): 69 to 427 s each on 60 vCPUs (AMD EPYC).", "search for states of lower symmetry with the learned potential PET-OMat (24 atoms): 21 s on 16 vCPUs (AMD EPYC)."]}